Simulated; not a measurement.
{"formula": "Ca3NiAu", "space_group": "C2/m", "property": "orbital make-up of the electronic states", "method": {"name": "r²SCAN, with Löwdin's projections of the states", "program": "our DFT code", "known_error": "In our tests on 61 crystals, our DFT code and VASP agreed within 0.05 eV on a centre and 1 point on a share nine times in ten, but another choice of orbitals often changes a share by 10 to 60% of itself, and typically moves a centre by 0.1 eV, or by 0.3 for an early metal's d and 0.7 for a metal's p."}, "notes": ["Our DFT code projects the states on free atoms' orbitals, made orthogonal by Löwdin's method, and our own script averages over energy, so counts and shares are approximate.", "A shell's centre is the mean energy of the middle 80% of its filled states, over all its element's atoms, and its marks are the means around their 10% and 90% points. Its count includes its share of the bonds, so a formally empty shell has one too.", "Energies are from the Fermi level, and states are counted down to −12 eV. A shell may have gaps between its marks, so its centre is a mean and needn't be a level. Weight in a distant band can pull a mark far out, and the centre too.", "Densities of states are of both spins, and are converged to about 5%, except beside narrow peaks and in dips. Those at the Fermi level are averaged over about 0.1 eV, so beside a steep edge they take in its tail.", "The rest of the states lies in shells that aren't named, such as most elements' outer s, or in no orbital, as between the atoms. Most metals' empty p shells aren't projected on, so their neighbours' counts and shares take in part of that weight.", "The empty d shell of Ca is projected on for the shares, and not for the counts.", "The d shell of Ca is wide enough to take in part of the neighbours' states, so its weight at the Fermi level can be too high.", "These states are calculated without spin–orbit coupling, which would split Au 5d."], "values": {"filled_shells": {"Ni 3d": {"electrons_per_atom": 9.1, "centre_eV": -1.62, "lower_mark_eV": -2.4, "upper_mark_eV": -0.7}, "Au 5d": {"electrons_per_atom": 9.9, "centre_eV": -4.77, "lower_mark_eV": -5.1, "upper_mark_eV": -4.3}}, "states_at_the_fermi_level_per_eV_per_atom": 0.66, "mean_states_per_eV_per_atom_in_ranges_from_the_fermi_level": {"−1.5 to 0 eV": 0.92, "−0.3 to 0 eV": 0.6, "0 to 0.3 eV": 0.7, "0 to 1.5 eV": 0.78}, "shares_at_the_fermi_level_percent": {"Ca 3d": 43, "Ni 3d": 18, "Au 5d": 1, "the rest": 38}, "states_at_the_fermi_level_per_eV_per_atom_of_its_element": {"Ca 3d": 0.47, "Ni 3d": 0.6, "Au 5d": 0.028}}, "structure": {"cell": {"a": 15.811, "b": 4.023, "c": 8.306, "beta": 91.88}, "sites": [["Ca", "4i", 0.0548, 0, 0.1853], ["Ca", "4i", 0.242, 0, 0.8109], ["Ca", "4i", 0.3923, 0, 0.4372], ["Ni", "4i", 0.2209, 0, 0.4523], ["Au", "4i", 0.4029, 0, 0.073]], "relaxed_in": "r²SCAN", "starting_structure": "a calculated one from the Alexandria database"}, "ground_state": {"method": "r²SCAN", "program": "our DFT code", "energy_above_hull_meV_per_atom": 61, "magnetic_order": "none"}, "notes_on_the_results": {"notes": ["Within 1.5 eV of the Fermi level the density of states, per eV and atom and averaged over about 0.1 eV, is highest (1.32) at −1.45 eV. It stays above half of that from −2.43 to −0.43 eV, which reaches beyond those 1.5 eV. Within 1.5 eV of the Fermi level it is lowest (0.53) at −0.35 eV."]}, "run_times": {"this_property": ["Our DFT code, r²SCAN single point with density of states, 2 runs (10 atoms, 405 k-points, 2,312-point k-mesh for the density of states): 73 to 76 s each on 16 vCPUs (AMD EPYC).", "Of these, the runs added for the analysis of the shells (methods run: r²SCAN) used 20 vCPU-minutes.", "Of these, the runs added for the analysis of the Fermi level (methods run: r²SCAN) used 19 vCPU-minutes.", "A calculation may also rest on runs that weren't added for it."]}}